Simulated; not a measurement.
{"formula": "(NS2)(AsF6)", "space_group": "C2/m", "property": "spin–orbit splittings at the band edges", "method": {"name": "r²SCAN with spin–orbit coupling", "program": "dft", "known_error": "In our tests on 11 semiconductors with no atom heavier than tellurium, r²SCAN's split-off energies were typically 5% under the measured ones (in Carrier and Wei, arXiv:cond-mat/0403409), while its gaps are usually too narrow, and its spin splittings have had only one test against measurement (Sakano et al., arXiv:1205.3005)."}, "notes": ["The bands, and so the gap, were made self-consistent with spin–orbit coupling, with no atom moved.", "The crystal has an inversion, which with time reversal keeps every level twofold, so no band's spins are split.", "Coordinates of k are in the reciprocal axes of the conventional cell.", "The remaining notes are on the crystal's structure and ground state.", "In a crystal of molecules, the gap in r²SCAN+rVV10 was typically 35 to 45% narrower than by G₀W₀ in our tests."], "structure": {"cell": {"a": 9.354, "b": 6.259, "c": 5.17, "beta": 90.58}, "sites": [["As", "2a", 0, 0, 0], ["N", "2d", 0, 0.5, 0.5], ["S", "4i", 0.3572, 0, 0.3696], ["F", "4i", 0.1024, 0, 0.7217], ["F", "8j", 0.1104, 0.1967, 0.1328]], "relaxed_in": "r²SCAN+rVV10", "starting_structure": "a calculated one from the Materials Project"}, "values": {"r²SCAN_gap_without_the_coupling_eV": 2.63, "r²SCAN_gap_with_the_coupling_eV": 2.62, "valence_top_at": "near k = (1, 0, −0.04)", "conduction_bottom_at": "near k = (0.52, 0.48, 0.48)", "valence_spin_splitting_meV": 0, "valence_spin_splitting_coefficient_α_eV_Å": 0, "conduction_spin_splitting_meV": 0, "conduction_spin_splitting_coefficient_α_eV_Å": 0}, "ground_state": {"method": "r²SCAN+rVV10", "program": "dft", "energy_above_hull_meV_per_atom": 62, "magnetic_order": "none"}, "notes_on_the_results": {"notes": ["Without the coupling, neither edge is a threefold level that lies clear of the other bands, so no split-off energy is given."]}, "run_times": {"this_property": ["r²SCAN single point, 2 runs (10 atoms): 10 s (64 k-points) and 18 s (240 k-points) on 4 vCPUs (Intel Xeon).", "r²SCAN single point with band energies, 2 runs (10 atoms, 64 k-points): 12 s (bands at 27 k-points) and 24 s (bands at 121 k-points) on 4 vCPUs (Intel Xeon).", "r²SCAN+SOC single point with band energies (10 atoms, 64 k-points, with a search for the band edges over many further k-points): 9 s on 16 vCPUs (AMD EPYC).", "Together these used 6.7 vCPU-minutes."]}}